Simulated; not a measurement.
{"formula": "Sr3RhAg2", "space_group": "Pnma", "property": "plasma frequency and Fermi velocity", "method": {"name": "r²SCAN", "program": "The DFT code and BoltzTraP2 26.3.1", "known_error": "In our tests on 28 metals, its plasma frequencies missed the measured ones by 13% in the median and were mostly too high, most of all in the magnets Fe and FeSn, at 1.7 and 2.6 times the measured."}, "notes": ["BoltzTraP2 interpolated the bands from 2496 irreducible k-points. The sums over the Fermi surface are at 300 K, without spin–orbit coupling. The plasma frequency is Drude's, unscreened. All electrons are taken to have one mean free path λ, which isn't calculated. Correlations that make electrons heavier are left out."], "structure": {"cell": {"a": 12.766, "b": 4.489, "c": 12.638}, "sites": [["Sr", "4c", 0.0503, 0.25, 0.13], ["Sr", "4c", 0.2305, 0.25, 0.7952], ["Sr", "4c", 0.3873, 0.25, 0.0492], ["Rh", "4c", 0.1245, 0.25, 0.3707], ["Ag", "4c", 0.3006, 0.25, 0.4932], ["Ag", "4c", 0.4859, 0.25, 0.811]], "relaxed_in": "r²SCAN", "starting_structure": "a calculated one from the Alexandria database"}, "values": {"plasma_frequency_eV": 2.15, "rms_fermi_velocity_1e5_m_per_s": 2.85, "resistivity_times_mean_free_path_1e-16_ohm_m2": 33.6, "lowest_plasma_frequency_eV": 1.85, "highest_plasma_frequency_eV": 2.49, "resistivity_times_mean_free_path_along_best_axis_1e-16_ohm_m2": 27.1, "resistivity_times_mean_free_path_along_worst_axis_1e-16_ohm_m2": 38.7}, "ground_state": {"method": "r²SCAN", "program": "dft", "energy_above_hull_meV_per_atom": 16, "magnetic_order": "none"}, "notes_on_the_results": {"notes": ["The plasma frequency is 2.49 eV along a, 2.07 along c and 1.85 along b, with a root mean square of 2.15. On their own k-mesh, these sums have 0.66 states per eV and atom at the Fermi level.", "The resistivity times λ is 27.1 × 10⁻¹⁶ Ω m² along a, 37.6 along b and 38.7 along c, with a harmonic mean of 33.6."]}, "run_times": {"this_property": ["r²SCAN single point with band energies, 15 runs (24 atoms, 84 k-points): from 34 s (bands at 65 k-points) to 3.6 min (bands at 624 k-points) on 16 vCPUs (Intel Xeon), summing to 35 min.", "BoltzTraP2, band interpolation and Boltzmann transport, 6 runs (24 atoms, 10 bands): from 2 s (28 irreducible k-points) to 41 s (2,496 irreducible k-points) on 4 vCPUs (AMD EPYC), summing to 60 s.", "Together these used 9.4 vCPU-hours."]}}